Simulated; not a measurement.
{"formula": "Sr3CaPu2N6", "space_group": "C2/m", "property": "magnetic ordering temperature, exchange couplings and magnons", "method": {"name": "r²SCAN fit to collinear orders' energies, with a classical Monte Carlo", "program": "The DFT code and UppASD 6.0.2", "known_error": "Our tests had too few crystals with such spins to give its error."}, "notes": ["These values belong to the calculated collinear order, which may well not be the real one, and another order would have others.", "The couplings are from the energies of collinear orders, with the relaxed crystal held. 19 runs were made, in cells of up to 24 atoms. The k-meshes have 48 to 96 points.", "The Curie–Weiss temperature is much rougher than an ordering temperature, and can have the wrong sign where couplings compete.", "With the same couplings, quantum spins S would have mean-field and Curie–Weiss temperatures (S + 1)/S times as large as these classical ones.", "The remaining notes are on the crystal's structure and ground state.", "A partly filled 5f shell has several states in r²SCAN, and a calculation can end in one that is up to 0.1 eV per atom above the lowest, with another gap and another ranking of the magnetic orders.", "r²SCAN puts the filled 5f levels of plutonium too high and the empty ones too low, so the real gap may be much wider than r²SCAN's.", "r²SCAN can choose the wrong magnetic order, or give one to a crystal that really has none."], "caution": "The crystal's structure or ground state is in some doubt; see the notes after the results.", "values": {"curie_temperature_K": null}, "structure": {"cell": {"a": 15.075, "b": 3.678, "c": 7.365, "beta": 105.4}, "sites": [["Sr", "2a", 0, 0, 0], ["Sr", "4i", 0.3366, 0, 0.6585], ["Ca", "2c", 0, 0, 0.5], ["Pu", "4i", 0.3315, 0, 0.1779], ["N", "4i", 0.1651, 0, 0.6157], ["N", "4i", 0.1896, 0, 0.0907], ["N", "4i", 0.4712, 0, 0.2371]], "relaxed_in": "r²SCAN", "starting_structure": "a calculated one from the Alexandria database"}, "ground_state": {"method": "r²SCAN", "program": "dft", "energy_above_hull_meV_per_atom": 0, "magnetic_order": "ferromagnetic", "kind_of_order_is_decided_in_this_method": false}, "notes_on_the_results": {"notes": ["Because of the f moments of Pu, none of the figures below is given as a value.", "They are fitted to E = −Σ J e·e over pairs of unit vectors, so a positive J favours parallel spins. There are 7 couplings, out to 7.3 Å, which take in those of longer bonds. Of the couplings, 3 are too small to tell from none, and taken as none. The fit has no separate term for one bond within that reach, at 6.32 Å, so its coupling is either missing or taken in by others. The model lacks a coupling between spins two steps apart along a row of neighbours, at 7.4 Å, which no order in a merely doubled cell can show. The fit misses the energies by 0.56 meV per spin, where those energies span 23 meV per spin. So large a misfit could hide weak couplings that matter, so the results are rough. The spins are Pu 3.0 μB, by the orders' net moments. Spin–orbit coupling is left out, and the functional describes the f moments of Pu badly, so what follows may be far from the truth.", "The chief couplings in meV, each with the first atom's number of such neighbours: Pu–Pu +10.7 (2 at 3.59 Å), +3.8 (2 at 3.68 Å), +0.7 (1 at 5.96 Å), −0.6 (2 at 7.30 Å).", "All of one atom's couplings add up to: Pu +28.4 meV.", "Cooled in UppASD, the model ends in another collinear order, 1.3 meV per spin below this order. That gain is 8.4% of the cooled state's energy. In that state the Pu–Pu pairs at 7.30 Å that are parallel in this order have a mean cosine of −1.00.", "In a classical Monte Carlo (UppASD) the cooled state orders at 48 K, against 120 K in mean field. That state isn't the collinear order that was calculated. The Curie–Weiss temperature is +110 K for these classical spins.", "The remaining notes are on the crystal's structure and ground state.", "The ground state's moments on plutonium are the spins alone, without the orbital moments that spin–orbit coupling brings. The real moments on plutonium, and their order, may be quite different, or they may vanish.", "The magnetic order is undecided, since the lowest states are too close to rank with confidence."]}, "run_times": {"this_property": ["r²SCAN single point, 2 runs (12 atoms, 96 k-points, spin-polarised): 56 to 86 s each on 4 vCPUs (Intel Xeon).", "r²SCAN single point, 17 runs (24 atoms, spin-polarised): from 29 s (56 k-points) to 7.1 min (48 k-points) on 16 vCPUs, summing to 25 min.", "UppASD, classical Heisenberg Monte Carlo temperature scan with the model's ground state (2 spins and 7 couplings per cell, supercells of some thousands of spins): 25 s on 16 vCPUs (AMD EPYC).", "Together these used 6.9 vCPU-hours."]}}